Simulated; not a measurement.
{"formula": "CaBr2", "space_group": "Pnnm", "property": "relaxed structure and ground state", "method": {"name": "HSEsol", "program": "dft", "in_general": "The crystal is relaxed with density functional theory in a plane-wave PAW code, using HSEsol, a hybrid of PBEsol with a quarter of exact exchange at short range, with spin. DFT starts from a learned potential's guess (PET-MAD or PET-OMat) where that lies near the starting structure, and from the starting structure too where the guess goes far. A few collinear magnetic orders are tried wherever a moment survives, and the relaxation keeps the starting symmetry unless such an order lowers it. All this is at 0 K, for perfectly ordered crystals, without zero-point energy, spin–orbit coupling, a Hubbard U or long-range dispersion forces. Here r²SCAN relaxes each crystal first and searches its magnetic orders. HSEsol then relaxes it again on a coarser k-mesh, and its energy is corrected to the usual mesh by the change that r²SCAN shows between the two. In HSE06, where we tested it, that leaves an error of about 2 meV per atom in an insulator, and up to 20 in a metal. Where both functionals give a crystal no moments and a gap of over 0.15 eV, and r²SCAN shows that the coarser mesh displaces its structure, that is corrected in the same way.", "caveats": ["HSEsol keeps HSE06's screening length, which HSE06's authors chose partly by its agreement with 13 solids' measured band gaps, and this crystal may have been among them."]}, "structure": {"cell": {"a": 6.518, "b": 6.861, "c": 4.316}, "sites": [["Ca", "2a", 0, 0, 0], ["Br", "4g", 0.2641, 0.3386, 0]], "relaxed_in": "HSEsol", "starting_structure": "a measured one from the Crystallography Open Database", "before_relaxation": {"space_group": "Pnnm", "cell": {"a": 6.584, "b": 6.871, "c": 4.342}, "sites": [["Ca", "2a", 0, 0, 0], ["Br", "4g", 0.275, 0.325, 0]]}}, "values": {"volume_Å3_per_atom": 32.17, "density_g_per_cm3": 3.44, "formation_energy_eV_per_atom": -2.227, "band_gap_eV": 5.84, "least_direct_gap_eV": 5.84, "magnetic_order": "none"}, "measured": ["Measured at an unlisted temperature: a = 6.584 Å, b = 6.871 Å and c = 4.342 Å (Brackett et al., Journal of Inorganic and Nuclear Chemistry 25, 1295, 1963; COD 4031227). The relaxed volume is 1.7% smaller. In the measured cell, the relaxed fractional coordinates put every atom within 0.12 Å of its measured place."], "notes_on_the_results": {"notes": ["Relaxed CaBr₂: space group Pnnm, 6 atoms in the primitive cell, 32.17 Å³ per atom, 3.44 g/cm³", "Neighbours: Ca has 6 Br (4 at 2.87 and 2 at 2.89 Å) [CaBr₆ octahedron, angles 83 to 97°]. Br has 3 Ca (2 at 2.87 and 1 at 2.89 Å).", "Formation energy: −2.227 eV per atom, from fcc Ca (space group Fm-3m) and solid Br₂ (space group Cmce).", "Magnetism: no moments.", "r²SCAN had relaxed the crystal to 33.00 Å³ per atom.", "Band gap (HSEsol): 5.84 eV, direct, at Γ. On this structure r²SCAN's gap is 5.17 eV, and direct."]}, "run_times": {"this_calculation": ["r²SCAN single point, 4 runs (6 atoms): from 4 s (16 k-points) to 9 s (192 k-points) on 4 vCPUs, summing to 30 s.", "r²SCAN relaxation (6 atoms, 48 k-points, 4 steps): 8 s on 4 vCPUs (Intel Xeon).", "HSEsol relaxation (6 atoms, 16 k-points, 5 steps): 57 s on 16 vCPUs (AMD EPYC).", "r²SCAN single point with band energies, 2 runs (6 atoms, 48 k-points): 4 s (bands at 4 k-points) and 10 s (bands at 87 k-points) on 4 vCPUs (AMD EPYC).", "HSEsol single point with band energies (6 atoms, 45 k-points, bands at 3 k-points): 14 s on 16 vCPUs (AMD EPYC).", "Together these used 22 vCPU-minutes."]}}